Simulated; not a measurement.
{"formula": "CsSO2F", "space_group": "Pnma", "property": "effective masses", "method": {"name": "r²SCAN without spin–orbit coupling or phonons, as the bare bands' conductivity masses, averaged over each edge's carriers at 300 K", "program": "The DFT code and BoltzTraP2 26.3.1"}, "notes": ["A carrier's mass is the harmonic mean over directions.", "The distance to the next band is the least at one k-point, among the states within 0.1 eV of the edge.", "Coordinates of k are in the reciprocal axes of the conventional cell.", "The remaining notes are on the crystal's structure and ground state.", "The gap in r²SCAN is typically 20 to 30% too narrow, by our tests."], "caution": "Some of these results are doubtful; see the notes after them.", "structure": {"cell": {"a": 7.868, "b": 6.734, "c": 7.96}, "sites": [["Cs", "4c", 0.1414, 0.25, 0.1112], ["S", "4c", 0.0648, 0.25, 0.6323], ["O", "8d", 0.0965, 0.0695, 0.7315], ["F", "4c", 0.2496, 0.25, 0.5076]], "relaxed_in": "r²SCAN", "starting_structure": "a calculated one from the Materials Project"}, "values": {"electron_mass_mₑ": 4.8, "electron_masses_by_direction_mₑ": {"along a": 2.5, "along b": 7.8, "along c": 12}, "electron_density_of_states_mass_mₑ": 8.5, "effective_density_of_conduction_states_at_300_K_per_cm3": 6.2e+20, "conduction_bottom_at": "near k = (0, 0.25, 0)", "distance_to_the_next_conduction_band_eV": 0.0, "hole_mass_mₑ": 8.3, "hole_masses_by_direction_mₑ": {"along c": 7.2, "along b": 8.3, "along a": 9.9}, "hole_density_of_states_mass_mₑ": 8.0, "effective_density_of_valence_states_at_300_K_per_cm3": 5.6e+20, "valence_top_at": "Γ", "distance_to_the_next_valence_band_eV": 0.0}, "ground_state": {"method": "r²SCAN", "program": "dft", "energy_above_hull_meV_per_atom": 53, "magnetic_order": "none"}, "notes_on_the_results": {"on_the_method": {"known_error": "We have no test on bands as narrow as its electrons' and holes', whose masses depend strongly on the functional, and whose real carriers often hop as small polarons."}}, "run_times": {"this_property": ["r²SCAN single point with band energies, 5 runs (20 atoms, 24 k-points): from 11 s (bands at 35 k-points) to 38 s (bands at 320 k-points) on 16 vCPUs (AMD EPYC), summing to 1.9 min.", "r²SCAN single point with band energies, 2 runs (20 atoms, 24 k-points): 12 s (bands at 2 k-points) and 16 s (bands at 14 k-points) on 4 vCPUs (AMD EPYC).", "BoltzTraP2, band interpolation and Boltzmann transport (20 atoms, 8 bands, 429 irreducible k-points): 12 s on 4 vCPUs (Intel Xeon).", "Together these used 32 vCPU-minutes."]}}